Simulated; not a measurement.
{"formula": "KC2O2N5", "space_group": "P-1", "property": "band gap under pressure", "method": {"name": "r²SCAN, from cells of slightly less and more volume with the shape and atoms relaxed, at 0 K", "program": "dft", "known_error": "In our tests of r²SCAN on nine mostly stiff crystals without moments, the gap's dE/d ln V was on average 1.0 eV from the measured one and its dE/dP 7 meV per GPa, though a soft crystal's error per GPa can be many times that."}, "notes": ["The remaining notes are on the crystal's structure and ground state.", "The gap in r²SCAN is typically 20 to 30% too narrow, by our tests."], "caution": "Some of these results are doubtful; see the notes after them.", "values": {"gap_slope_with_pressure_meV_per_GPa": -40.3, "gap_slope_with_log_volume_eV": 0.64, "least_direct_gap_slope_with_log_volume_eV": 0.52, "hydrostatic_bulk_modulus_GPa": 15.8}, "structure": {"cell": {"a": 7.216, "b": 7.275, "c": 11.569, "alpha": 89.17, "beta": 73.1, "gamma": 64.59}, "sites": [["K", "2i", 0.0435, 0.4443, 0.1857], ["K", "2i", 0.348, 0.3284, 0.4481], ["C", "2i", 0.1064, 0.9255, 0.2928], ["C", "2i", 0.2996, 0.9335, 0.9945], ["C", "2i", 0.312, 0.804, 0.2023], ["C", "2i", 0.397, 0.7967, 0.0732], ["O", "2i", 0.0353, 0.652, 0.3791], ["O", "2i", 0.3553, 0.4517, 0.8746], ["O", "2i", 0.4448, 0.2359, 0.2005], ["O", "2i", 0.5061, 0.4008, 0.6687], ["N", "2i", 0.0056, 0.8708, 0.684], ["N", "2i", 0.0076, 0.1579, 0.6288], ["N", "2i", 0.0956, 0.1906, 0.9276], ["N", "2i", 0.12, 0.1104, 0.029], ["N", "2i", 0.1844, 0.8328, 0.5929], ["N", "2i", 0.1893, 1.0039, 0.5578], ["N", "2i", 0.2523, 0.0726, 0.8306], ["N", "2i", 0.3838, 0.909, 0.8706], ["N", "2i", 0.4073, 0.3553, 0.9697], ["N", "2i", 0.4684, 0.6554, 0.2351]], "relaxed_in": "r²SCAN", "starting_structure": "a measured one from the Crystallography Open Database"}, "ground_state": {"method": "r²SCAN", "program": "dft", "energy_above_hull_meV_per_atom": 669, "band_gap_eV": 2.57, "magnetic_order": "none"}, "notes_on_the_results": {"notes": ["With 2% less and more volume (steps of 0.02 in ln V), and the shape and atoms relaxed, the pressure changes by +0.35 and −0.28 GPa, which is a bulk modulus of 15.8 GPa. Each 1% of volume changes a by 0.42%, b by 0.43% and c by 0.32%, and the angles too.", "The r²SCAN gap changes by −11 meV when squeezed and by +15 meV when stretched, so dE/d ln V is 0.64 eV and dE/dP is −40.3 meV per GPa.", "The least direct gap changes by −10 meV when squeezed and by +11 meV when stretched, so its dE/d ln V is 0.52 eV and its dE/dP is −33.3 meV per GPa.", "A slope of under 1 eV in the volume is within the method's error, so even its sign is unsure."]}, "run_times": {"this_property": ["r²SCAN relaxation in a fixed cell, 11 runs (40 atoms, 75 k-points): from 38 s (6 steps) to 2.9 min (8 steps) on 16 vCPUs (AMD EPYC), summing to 14 min.", "r²SCAN single point with band energies, 3 runs (40 atoms, 24 k-points, bands at 54 k-points): 16 to 19 s each on 16 vCPUs (AMD EPYC), summing to 52 s.", "Together these used 4.0 vCPU-hours."]}}